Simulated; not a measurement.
{"film": "fluorosilicate glass (SiOF) with 7% F", "guest": "Sr", "method": "Plane-wave PAW DFT in our DFT code, at Γ, in fixed periodic cells with one added atom of the guest. Many starts were proposed by a learned potential, and r²SCAN found every structure here, with a cutoff of 330 eV, coarse grids and a held total spin. Energies are single points at those structures, with a free spin and the program's search for lower electronic states, in r²SCAN, r²SCAN+rVV10 and PBEsol at 570 eV, and in HSE06 and DD-PBE0 at 510 eV. (The cutoffs are smooth, and the program's warnings quote their upper ends, 10% higher.) Another method may prefer another site, spin or path than r²SCAN's. DD-PBE0 is PBE0 with 1/ε∞ of exact exchange, here 0.48. A full shell with a wide gap was tested for a magnetic state only in r²SCAN. There is no spin–orbit coupling, and no thermal or zero-point term. A cell's highest filled and lowest empty Kohn–Sham levels are given where they lie at the guest, shifted for its images, which can put them outside the gap.", "cells": "The film is modelled by 5 periodic cells, with no surface, which were chosen from 12 for a low energy and a wide gap. Each was built from chosen groups, with no dangling bond, by Wooten, Winer and Weaire's bond switching on our own rough springs, at a chosen 2.1 g/cm³, so its chemistry is assumed, and a deposited film has more defects. The learned potential PET-MAD-S 1.6 then relaxed each, with or without a brief anneal, and kept whichever of 50 or more local disturbances lowered it, and r²SCAN+rVV10 relaxed it to zero stress. This record uses 3 of them.", "check_against_measurements": "We found no measured energy of solution or charge level to check these against. Ten ions' bonds in silica, two silicate glasses and As₂Se₃ were a mean of 3.7% from those in X-ray absorption, and mostly too long, which missed our mark of 3%. The measured ions have compensating charges nearby, which these lack, and six are in a glass of another composition.", "known_errors": "Cells scatter by a median 0.14 eV, and in 10 trials another seed's first search moved the stablest energy by a mean of 0.15 eV (each about 6% of a typical one), and at worst by 0.65 eV. In cells four times as large, 9 energies at charge +1 moved by a mean of 0.02 eV (about 1%), 16 at +2 by 0.10 eV (2%), and 10 at higher charges by 0.25 eV (5%), and at worst by 0.53 eV. About a tenth of charged sites have a potential that is centred away from the guest, and can be further off. VASP's r²SCAN, at the same structures, differed from 21 energies of solution by a mean of 0.04 eV (1.5%). A search twice as hard found a site over 0.1 eV lower for 16 of 81 charges, and ended that much higher for 3. Real films have rarer and deeper sites, and other defects, than a few small cells do, and their density may differ.", "film_alone": {"atoms_in_a_cell": {"Si": 36, "F": 8, "O": 68}, "density_g_per_cm3": 2.2, "r²SCAN_permittivity_at_Γ_as_a_median_of_three_cells": {"static": 3.58, "optical": 2.07}, "gap_at_Γ_eV": {"r²SCAN": 6.57, "r²SCAN+rVV10": 6.45, "PBEsol": 5.86, "HSE06": 7.68, "DD-PBE0": 10.86}}, "definitions": "An energy of solution is that of moving one atom from its own crystal (fcc Sr, relaxed in each semilocal method on a dense mesh), or from the vacuum, to the lowest site found in a cell. Any electrons go to or from the middle of that method's gap. A real contact sets another Fermi level, and each eV higher adds the charge × 1 eV, so a negative energy needn't mean that the metal dissolves. A charge is the whole cell's, and needn't be the guest's oxidation state. Its images are corrected by Kumagai and Oba's scheme. Charges from 0 to +2 were tried. A learned potential relaxed over 100 starts in a cell, in its voids and its bonds, and at each charge r²SCAN relaxed the lowest few and some others. In cell 3 r²SCAN also started from low sites found there for Ba. The guest replaces no atom, so a slow reaction with the film could end lower. A charge has values only if r²SCAN leaves no loose electron, hole or spin in the film in at least half of the cells, though the film's own bonds may take up or give a pair of electrons. A level under 0 or over the gap lies in a band. Two of the film's atoms count as bonded up to 0.33 Å over their covalent radii's sum, unless both are Si, Ge, B or P and they share two or more N, O or C neighbours. A bond is listed as broken or made only if their distance also changes by over 0.5 Å, and a metal's contacts with metals, Si or Ge aren't listed.", "stablest_charge_at_mid-gap": {"r²SCAN": "+2", "r²SCAN+rVV10": "+2", "PBEsol": "+2", "HSE06": "+2", "DD-PBE0": "+2"}, "its_mean_energy_of_solution_eV": {"from_its_crystal": {"r²SCAN": -2.39, "r²SCAN+rVV10": -2.67, "PBEsol": -2.12}, "from_the_free_atom": {"r²SCAN": -4.22, "r²SCAN+rVV10": -4.64, "PBEsol": -3.93, "HSE06": -4.29, "DD-PBE0": -5.16}}, "mean_charge_levels_over_the_valence_edge_eV": {"r²SCAN": {"+2/0": 4.14}, "r²SCAN+rVV10": {"+2/0": 4.12}, "PBEsol": {"+2/0": 3.66}, "HSE06": {"+2/0": 5.01}, "DD-PBE0": {"+2/0": 7.15}}, "methods_agree_on": {"the_stablest_charge": true, "the_sign_from_its_crystal": true, "the_sign_from_the_free_atom": true}, "by_charge": {"0": {"mean_from_its_crystal_eV": {"r²SCAN": -0.69, "r²SCAN+rVV10": -0.88, "PBEsol": -0.67}, "mean_from_the_free_atom_eV": {"r²SCAN": -2.52, "r²SCAN+rVV10": -2.86, "PBEsol": -2.48, "HSE06": -1.94, "DD-PBE0": -1.73}, "r²SCAN_lowest_sites": {"cell 1": {"from_its_crystal_eV": -0.76, "film's_bonds_changed": {"broken": {"Si–F": 1}}, "neighbours_Å": "F 2.15, F 2.58, O 2.86, O 2.97, O 3.14, Si 3.19", "guest's_Bader_charge_e": 1.67, "cell's_moment_μB": 0, "highest_filled_level": {"over_the_film's_valence_edge_eV": 3.25, "share_on_the_guest": 0.09}, "atoms_within_3.6_Å_of_the_guest_xyz": "F 1.12 -0.29 1.81; F -0.28 2.56 -0.01; O -2.17 -1.39 -1.23; O -0.71 -2.87 0.28; O 2.87 1.22 -0.34; Si 0.72 -0.64 -3.05; O 0.61 -2.26 -2.59"}, "cell 2": {"from_its_crystal_eV": -0.39, "film's_bonds_changed": {"broken": {"Si–O": 1}}, "neighbours_Å": "O 2.22, O 2.49, O 2.54, O 2.60, F 2.74, O 2.81, O 3.10", "guest's_Bader_charge_e": 1.69, "cell's_moment_μB": 0, "highest_filled_level": {"over_the_film's_valence_edge_eV": 3.12, "share_on_the_guest": 0.0}, "atoms_within_3.6_Å_of_the_guest_xyz": "O 1.50 -0.08 -1.63; O -1.21 -2.15 -0.35; O -2.52 -0.05 -0.30; O 2.13 0.73 1.31; F 0.37 -1.19 2.44; O -1.46 2.24 -0.84; O 0.18 2.34 2.02; Si -2.89 1.45 -0.70; Si -2.65 -1.59 -1.20; O -1.82 -1.00 -2.60; Si 1.75 2.01 2.24; F 0.91 -3.46 0.15"}, "cell 3": {"from_its_crystal_eV": -0.94, "film's_bonds_changed": {"broken": {"Si–O": 1}, "made": {"Si–Si": 1}}, "neighbours_Å": "O 2.27, O 2.61, O 2.71, O 2.76, O 2.91, O 3.18", "guest's_Bader_charge_e": 1.73, "cell's_moment_μB": 0, "atoms_within_3.6_Å_of_the_guest_xyz": "O 1.53 0.05 -1.67; O -0.34 1.49 2.12; O -1.66 0.65 -2.04; O 1.88 -1.51 1.35; O -0.12 -0.74 2.81; O 1.28 2.86 0.57; F -3.17 -0.68 0.29; O -2.25 2.38 -0.25; Si 1.45 -1.11 2.88; Si 0.24 2.95 1.84; O -1.59 -1.93 -2.51"}}}, "+1": {"mean_from_its_crystal_eV": {"r²SCAN": -1.04, "r²SCAN+rVV10": -1.33, "PBEsol": -0.86}, "mean_from_the_free_atom_eV": {"r²SCAN": -2.87, "r²SCAN+rVV10": -3.3, "PBEsol": -2.67, "HSE06": -2.55, "DD-PBE0": -2.9}, "r²SCAN_lowest_sites": {"cell 1": {"from_its_crystal_eV": -1.22, "charge_correction_in_that_eV": 0.54, "film's_bonds_changed": "none", "neighbours_Å": "F 2.58, F 2.61, O 2.79, O 2.81, O 2.88", "guest's_Bader_charge_e": 1.29, "cell's_moment_μB": 1.0, "guest's_Hirshfeld_moment_μB": 0.48, "highest_filled_level": {"over_the_film's_valence_edge_eV": 4.71, "share_on_the_guest": 0.39}, "atoms_within_3.6_Å_of_the_guest_xyz": "F 0.28 2.52 -0.51; F 0.82 0.12 -2.47; O -1.58 -1.45 -1.78; O -1.80 0.10 2.16; O -0.14 -2.87 -0.20; O -3.17 0.56 -1.32; O -0.57 -2.12 2.76; Si -1.27 -3.02 -1.38"}, "cell 2": {"from_its_crystal_eV": -1.02, "charge_correction_in_that_eV": 0.55, "film's_bonds_changed": "none", "neighbours_Å": "F 2.56, O 2.69, F 2.70, O 2.74, O 3.06", "guest's_Bader_charge_e": 1.33, "cell's_moment_μB": 1.0, "guest's_Hirshfeld_moment_μB": 0.44, "atoms_within_3.6_Å_of_the_guest_xyz": "F 0.52 -1.01 2.30; O -0.99 -2.43 -0.60; F 2.28 -1.43 0.26; O -1.11 2.31 0.96; O -3.05 0.23 -0.13; O -0.07 -1.67 -2.90; O -2.36 0.58 2.36; O -2.50 -1.85 1.42; Si -3.19 -0.39 1.38; Si -0.24 -2.97 -1.98"}, "cell 3": {"from_its_crystal_eV": -0.86, "charge_correction_in_that_eV": 0.54, "film's_bonds_changed": "none", "neighbours_Å": "O 2.62, F 2.64, O 2.70, O 2.72, F 2.83", "guest's_Bader_charge_e": 1.28, "cell's_moment_μB": 1.0, "guest's_Hirshfeld_moment_μB": 0.51, "highest_filled_level": {"over_the_film's_valence_edge_eV": 4.59, "share_on_the_guest": 0.4}, "atoms_within_3.6_Å_of_the_guest_xyz": "O 2.21 -0.72 -1.21; F 0.22 -1.49 2.17; O -1.90 -0.28 1.90; O 0.40 0.22 -2.68; F -0.53 -2.40 -1.41; Si 1.83 -0.58 -2.80; Si -1.26 -1.49 2.81; O 3.01 -1.35 1.23"}}}, "+2": {"mean_from_its_crystal_eV": {"r²SCAN": -2.39, "r²SCAN+rVV10": -2.67, "PBEsol": -2.12}, "mean_from_the_free_atom_eV": {"r²SCAN": -4.22, "r²SCAN+rVV10": -4.64, "PBEsol": -3.93, "HSE06": -4.29, "DD-PBE0": -5.16}, "r²SCAN_lowest_sites": {"cell 1": {"from_its_crystal_eV": -2.56, "charge_correction_in_that_eV": 1.85, "film's_bonds_changed": "none", "neighbours_Å": "F 2.46, F 2.50, O 2.52, O 2.64, O 2.95, O 2.95, O 3.16", "guest's_Bader_charge_e": 1.78, "cell's_moment_μB": 0, "atoms_within_3.6_Å_of_the_guest_xyz": "F 0.20 -0.45 2.41; F 0.98 0.98 -2.09; O -2.51 0.28 -0.02; O 0.11 -2.64 0.10; O 2.11 -1.71 -1.14; O -1.55 2.07 1.42; O 0.89 2.69 1.40; Si 1.73 -2.90 -0.08; Si -3.05 -0.07 -1.54; O -2.19 0.92 -2.48; O -1.95 -2.39 1.58; Si -2.99 1.47 1.03; O -2.56 -1.59 -1.79"}, "cell 2": {"from_its_crystal_eV": -2.46, "charge_correction_in_that_eV": 1.88, "film's_bonds_changed": "none", "neighbours_Å": "F 2.60, O 2.62, O 2.67, O 2.69, O 2.72, F 2.73, O 3.06", "guest's_Bader_charge_e": 1.77, "cell's_moment_μB": 0, "atoms_within_3.6_Å_of_the_guest_xyz": "F -2.04 -0.19 1.60; O -0.15 -2.34 1.18; O 0.90 2.42 -0.67; O 1.03 -0.54 2.43; O 1.64 -0.81 -2.01; F -1.38 -2.17 -0.91; O 2.90 0.81 -0.55; O -1.42 2.96 0.24; Si 0.54 -2.10 2.64; Si -0.87 -3.32 0.09; Si 3.13 -0.60 -1.34; Si 2.49 2.29 -1.11; Si 0.08 3.58 0.17"}, "cell 3": {"from_its_crystal_eV": -2.15, "charge_correction_in_that_eV": 1.91, "film's_bonds_changed": "none", "neighbours_Å": "O 2.59, O 2.63, O 2.68, O 2.72, O 2.86, O 3.02", "guest's_Bader_charge_e": 1.78, "cell's_moment_μB": 0, "atoms_within_3.6_Å_of_the_guest_xyz": "O 0.42 -1.68 1.93; O 0.36 -0.39 -2.58; O 2.42 0.20 -1.12; O 0.34 2.61 0.70; O -1.45 1.30 2.09; O 1.06 -2.83 -0.20; Si 1.97 0.00 -2.69; O -3.00 0.51 -1.44; Si -0.79 2.79 1.89; Si 1.35 -2.95 1.40; O 1.20 0.29 3.37"}}}}, "run_times": ["the guest's starting places, by geometry alone, 3 runs: 10 s each on 4 vCPUs (AMD EPYC).", "relaxations with a learned potential, and not DFT, 18 runs (113 atoms): 5 to 30 s each on one shared H100.", "relaxations at each charge, in r²SCAN at the searches' cutoff, in our DFT code, 3 runs (113 atoms): 1,101 to 2,868 s each on 8 vCPUs (AMD EPYC, Intel Xeon).", "single points in r²SCAN, then r²SCAN+rVV10, then PBEsol, with the search for lower states, in our DFT code, 12 runs (112 to 113 atoms): 53 to 403 s each on 8 vCPUs (AMD EPYC, AMD EPYC 9755, Intel Xeon).", "single points in HSE06, then DD-PBE0, with the search for lower states, in our DFT code, 3 runs (112 atoms): 13 to 17 s each on one H200.", "relaxations of the film with the guest taken out, in r²SCAN at the searches' cutoff, in our DFT code, 4 runs (112 atoms): 309 to 573 s each on 4 vCPUs (AMD EPYC 9755, AMD EPYC 9845, Intel Xeon).", "single points in r²SCAN, with the search for lower states, in our DFT code (112 atoms): 98 s on 8 vCPUs (Intel Xeon).", "single points in HSE06, then DD-PBE0, with the search for lower states, in our DFT code, 7 runs (113 atoms): 15 to 36 s each on one H100.", "single points in HSE06, then DD-PBE0, with the search for lower states, in our DFT code, 2 runs (113 atoms): 146 to 305 s each on 16 vCPUs (AMD EPYC, Intel Xeon).", "relaxations at each charge, in r²SCAN at the searches' cutoff, in our DFT code, 3 runs (113 atoms): 41 to 221 s each on 4 vCPUs (AMD EPYC, AMD EPYC 9755).", "the free atom in r²SCAN, in our DFT code (1 atoms): 42 s on 8 vCPUs (AMD EPYC).", "the free atom in r²SCAN+rVV10, in our DFT code (1 atoms): 44 s on 8 vCPUs (AMD EPYC).", "the free atom in PBEsol, in our DFT code (1 atoms): 8 s on 8 vCPUs (AMD EPYC).", "the free atom in HSE06, in our DFT code (1 atoms): 36 s on 8 vCPUs (AMD EPYC).", "the free atom in DD-PBE0, in our DFT code (1 atoms): 128 s on 8 vCPUs (Intel Xeon).", "the guest's own crystal, relaxed in r²SCAN, in our DFT code (1 atoms): 41 s on 8 vCPUs (AMD EPYC).", "the guest's own crystal, relaxed in r²SCAN+rVV10, in our DFT code (1 atoms): 44 s on 8 vCPUs (AMD EPYC).", "the guest's own crystal, relaxed in PBEsol, in our DFT code (1 atoms): 12 s on 8 vCPUs (AMD EPYC)."]}